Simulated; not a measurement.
{"formula": "SrZnSbF", "space_group": "P4/nmm", "property": "dielectric response", "method": {"name": "r²SCAN perturbation theory, at 0 K", "program": "dft", "known_error": "In our tests against measurements, in r²SCAN, electronic permittivities were typically 5% off (81 crystals)."}, "notes": ["The remaining notes are on the crystal's structure and ground state.", "With spin–orbit coupling a gap in r²SCAN is usually too narrow, so it needn't be nearer the real one than the gap without."], "caution": "Some of these results are doubtful; see the notes after them.", "values": {"static_permittivity": null, "electronic_permittivity": null, "ionic_permittivity": null, "refractive_index": null, "principal_refractive_indices": null, "birefringence": null, "reflectance_below_the_gap": null, "electronic_polarisability_Å3_per_formula_unit": null, "static_permittivity_tensor": null, "electronic_permittivity_tensor": null, "born_charges_e": null, "infrared_active_frequencies_cm-1": null, "permittivity_that_each_adds": null, "other_optical_frequencies_cm-1": null, "highest_polar_longitudinal_frequency_cm-1": null}, "structure": {"origin_choice": 2, "cell": {"a": 4.295, "c": 9.472}, "sites": [["Sr", "2c", 0.25, 0.25, 0.3619], ["Zn", "2a", 0.75, 0.25, 0], ["Sb", "2c", 0.25, 0.25, 0.8228], ["F", "2b", 0.75, 0.25, 0.5]], "relaxed_in": "r²SCAN", "starting_structure": "a calculated one from the Materials Project"}, "ground_state": {"method": "r²SCAN", "program": "dft", "energy_above_hull_meV_per_atom": 0, "magnetic_order": "none"}, "notes_on_the_results": {"notes": ["The numbers that follow are only as calculated, and are too unsure to count as results. In r²SCAN the least direct gap is only 0.17 eV, which is too small for us to rely on the response to a field.", "Electronic permittivity ε∞, with the ions held: 9.65 in the plane of a and b and 5.17 along c, with a mean of 8.16. Well below the gap and above the vibrations, the mean gives a refractive index of 2.856, and the birefringence is 0.834, with the lower index for a field along c.", "Born charges in e, as means over directions: Sr +3.01 (principal values +2.69, +2.69 and +3.65), Zn +1.63 (principal values +0.52, +2.18 and +2.18), Sb −2.72 (principal values −3.35, −3.35 and −1.45), F −1.92 (principal values −2.72, −1.52 and −1.52).", "Static permittivity, with the ions free and the cell held: 18.3 in the plane of a and b and 16.5 along c, with a mean of 17.7. Of the 9.57 that the ions add to the mean permittivity, 4.14 comes from the vibration at 130 cm⁻¹ (kinetic energy 48% Zn and 48% Sb), 2.04 from that at 77 cm⁻¹ (62% Sr and 27% Sb) and 1.47 from that at 214 cm⁻¹ (83% F and 17% Sr). The lowest vibration that adds 0.1 or more is at 69 cm⁻¹ (50% Sr, 29% Zn and 11% Sb), and adds 0.18. The polar vibrations' mean frequency, weighted by what each adds and taken over inverse squares, is 118 cm⁻¹.", "Optical vibrations at Γ, without the longitudinal shift, in cm⁻¹: 30 (×2), 69* (×2), 77*, 115 (×2), 119, 130* (×2), 137, 150 (×2), 155, 189*, 214* (×2), 216, 258*, 262 (×2). Those marked * are infrared-active. The lowest optical vibration's kinetic energy is 71% Sb and 24% Zn, and the highest one's 98% F. With the field that a long polar wave brings, the highest frequency in any direction is 344 cm⁻¹, and that vibration's kinetic energy is 82% F and 18% Sr.", "Spin–orbit coupling closes the gap in r²SCAN, so these values, which leave it out, may be far off.", "The remaining notes are on the crystal's structure and ground state.", "In r²SCAN, a gap as narrow as this crystal's is often half the real one, or less."]}, "run_times": {"this_property": ["r²SCAN DFPT Γ-point phonons, permittivity and Born charges with their ground state (8 atoms, 216 k-points, 1,080-point k-mesh for the field's response in a reduced basis): 4.0 min on 16 vCPUs (AMD EPYC)."]}}